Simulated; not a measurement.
{"formula": "YMnCrO6", "space_group": "P-31c", "property": "band gap and magnetic moments under pressure", "method": {"name": "r²SCAN+U (U = 1.7 eV on Mn and 1 eV on Cr), from cells of slightly less and more volume with the shape and atoms relaxed, at 0 K", "program": "dft", "known_error": "In our tests of r²SCAN on nine mostly stiff crystals without moments, the gap's dE/d ln V was on average 1.0 eV from the measured one and its dE/dP 7 meV per GPa, though a soft crystal's error per GPa can be many times that, and those tests say nothing of a magnet's slopes."}, "notes": ["The remaining notes are on the crystal's structure and ground state.", "In our tests on oxides, the gap in r²SCAN with a U missed measured ones by 0.5 eV on average, and was about as often too wide as too narrow.", "r²SCAN+U can choose the wrong magnetic order, or give one to a crystal that really has none."], "caution": "Some of these results are doubtful; see the notes after them.", "values": {"gap_slope_with_pressure_meV_per_GPa": null, "gap_slope_with_log_volume_eV": null, "least_direct_gap_slope_with_log_volume_eV": -0.19, "log_moment_slope_with_log_volume": 0.61, "hydrostatic_bulk_modulus_GPa": 168}, "structure": {"cell": {"a": 4.909, "c": 9.695}, "sites": [["Y", "2b", 0, 0, 0], ["Mn", "2c", "1/3", "2/3", 0.25], ["Cr", "2d", "2/3", "1/3", 0.25], ["O", "12i", 0.0032, 0.3726, 0.643]], "relaxed_in": "r²SCAN+U (U = 1.7 eV on Mn and 1 eV on Cr)", "starting_structure": "a calculated one from the Open Quantum Materials Database"}, "ground_state": {"method": "r²SCAN+U", "program": "dft", "energy_above_hull_meV_per_atom": 91, "band_gap_eV": 0.43, "magnetic_order": "ferromagnetic"}, "notes_on_the_results": {"notes": ["With 2% less and more volume (steps of 0.02 in ln V), and the shape and atoms relaxed, in the same magnetic order, the pressure changes by +3.49 and −3.23 GPa, which is a bulk modulus of 168 GPa. Each 1% of volume changes a by 0.23% and c by 0.53%.", "The r²SCAN+U gap changes by −9 meV when squeezed and by −9 meV when stretched. Those make no single slope, as the bottom of the conduction bands moves to another k-point when squeezed. The squeezed side alone gives a dE/d ln V of 0.45 eV and the stretched side −0.45, and neither counts as a result.", "The least direct gap changes by +3 meV when squeezed and by −4 meV when stretched, so its dE/d ln V is −0.19 eV and its dE/dP is 1.1 meV per GPa.", "The integral of the spin density's size, which is 0.53 μB per atom, changes by −1.17% when squeezed and by +1.28% when stretched, so d ln m/d ln V is 0.61. The net moment doesn't change.", "A slope of under 1 eV in the volume is within the method's error, so even its sign is unsure."]}, "run_times": {"this_property": ["r²SCAN+U relaxation in a fixed cell, 5 runs (18 atoms, 256 k-points, spin-polarised): from 16 s (1 step) to 25 s (4 steps) on 16 vCPUs (AMD EPYC), summing to 98 s.", "r²SCAN+U single point with band energies, 3 runs (18 atoms, 256 k-points, bands at 31 k-points, spin-polarised): 14 to 15 s each on 16 vCPUs (AMD EPYC), summing to 44 s.", "Together these used 38 vCPU-minutes."]}}